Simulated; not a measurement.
{"formula": "BaSeF6", "space_group": "R-3m", "property": "band gap under pressure", "method": {"name": "r²SCAN, from cells of slightly less and more volume with the shape and atoms relaxed, at 0 K", "program": "dft", "known_error": "In our tests of r²SCAN on nine mostly stiff crystals without moments, the gap's dE/d ln V was on average 1.0 eV from the measured one and its dE/dP 7 meV per GPa, though a soft crystal's error per GPa can be many times that."}, "notes": ["The remaining notes are on the crystal's structure and ground state.", "The gap of a halide in r²SCAN is typically 25 to 35% too narrow, by our tests."], "caution": "Some of these results are doubtful; see the notes after them.", "structure": {"cell": {"a": 7.506, "c": 7.316}, "sites": [["Ba", "3a", 0, 0, 0], ["Se", "3b", 0, 0, 0.5], ["F", "18h", 0.1176, 0.8824, 0.6639]], "relaxed_in": "r²SCAN", "starting_structure": "a calculated one from the Alexandria database"}, "values": {"gap_slope_with_pressure_meV_per_GPa": -5.8, "gap_slope_with_log_volume_eV": 0.32, "least_direct_gap_slope_with_log_volume_eV": 0.34, "hydrostatic_bulk_modulus_GPa": 55.4}, "ground_state": {"method": "r²SCAN", "program": "dft", "energy_above_hull_meV_per_atom": 44, "band_gap_eV": 4.46, "magnetic_order": "none"}, "notes_on_the_results": {"notes": ["With 2% less and more volume (steps of 0.02 in ln V), and the shape and atoms relaxed, the pressure changes by +1.18 and −1.04 GPa, which is a bulk modulus of 55.4 GPa. Each 1% of volume changes a by 0.35% and c by 0.29%.", "The r²SCAN gap changes by −7 meV when squeezed and by +6 meV when stretched, so dE/d ln V is 0.32 eV and dE/dP is −5.8 meV per GPa.", "The least direct gap changes by −7 meV when squeezed and by +7 meV when stretched, so its dE/d ln V is 0.34 eV and its dE/dP is −6.1 meV per GPa.", "A slope of under 1 eV in the volume is within the method's error, so even its sign is unsure."]}, "run_times": {"this_property": ["r²SCAN relaxation in a fixed cell, 5 runs (8 atoms, 320 k-points): from 8 s (1 step) to 15 s (3 steps) on 4 vCPUs (AMD EPYC), summing to 57 s.", "r²SCAN single point with band energies, 3 runs (8 atoms, bands at 31 k-points): from 6 s to 7 s (both of those: 100 k-points) on 4 vCPUs (AMD EPYC), summing to 19 s.", "Together these used 5.1 vCPU-minutes."]}}